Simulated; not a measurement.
{"material": "amorphous C₆₁H₃₉ at 1.654 g/cm³", "family": "covalent amorphous films", "design": {"base": "C", "second": "H", "second_percent": 39, "third": null, "third_percent": 0, "fourth": null, "fourth_percent": 0, "packing": 65}, "nominal_atomic_percent": {"C": 61.0, "H": 39.0}, "method": "One cell of this glass, which learned potentials quenched from the melt and DFT then relaxed. One cell's values scatter about the glass's. Springs hindered gas molecules from forming while it was hot, and where there is Si they also hinder any O from bonding to C or H. The density is an input. So fast a quench leaves far more dangling bonds than a real film has, and the composition may really crystallise or unmix. VASP then calculated the cells in r²SCAN+rVV10 at one k-point, without spin. A cell counts as relaxed if no force is over 0.15 eV/Å. A learned potential proposes how the ions follow a strain or a field, and directions in which it slides are pinned. That can leave one cell's modulus a fifth too high. The moduli are Voigt's averages, an upper bound. Neighbours are counted within 0.4 Å of the sum of their covalent radii but not across four-membered rings, and their means are over the atoms other than hydrogen. The mean bond length averages each kind of bond's median, and leaves out bonds to hydrogen. The formation energy is from the elements' crystals and molecules, whose runs had their own cutoff and k-meshes, with no correction. The electrons' responses are plain r²SCAN's. The spectrum is of independent electrons on a finer mesh, with the empty bands raised by HSE06's shift. The index is at 633 nm, from ε∞ in a finite field, with that spectrum's dispersion. A defect's absorption can pull a cell's index below √ε∞.", "check_against_measurements": {"summary": "Against measurements on deposited films, at their measured densities, this method's mean error, and its root-mean-square error in a change, were: Young's modulus 15% high and 31% (9 cases, and 4 with no value); index 31% high and 76% (10 cases, and 7 with no value); dielectric constant κ 4% low and 23% (13 cases, and 1 with no value). Over amorphous materials of all sorts, they were 1% high and 2% for 50 bond lengths, and 1% high and 13% for 53 coordination numbers. The index did no better than predicting no change. No formation energy or thermal conductivity was compared.", "properties": {"Young's modulus": {"bar": "missed, with an error in a change of 31%, against a bar of 22% and 143% for predicting no change", "least_change_taken_as_resolved": "37%"}, "dielectric constant κ": {"bar": "missed, with an error in a change of 23%, against a bar of 15% and 40% for predicting no change", "least_change_taken_as_resolved": "27%"}, "mean bond length": {"bar": "missed, with an error in a change of 2.7% among films, against a bar of 2% and 22% for predicting no change", "least_change_taken_as_resolved": "4%"}, "mean coordination number": {"bar": "missed, with an error in a change of 13% (15% among films), against a bar of 10% and 69% for predicting no change", "least_change_taken_as_resolved": "17%"}}, "failed": {"refractive index": "an error in a change of 76%, against a bar of 3.5% and 18% for predicting no change"}}, "atoms_in_the_cell": {"C": 85, "H": 54}, "density_g_per_cm3": 1.654, "youngs_modulus_gpa": 67.868, "mean_coordination": 3.224, "mean_bond_length_angstrom": 1.426, "formation_energy_ev_per_atom": 0.124, "pressure_gpa": 4.138, "bulk_modulus_gpa": 56.106, "shear_modulus_gpa": 26.136, "hse06_gap_between_levels_at_gamma_ev": 0.203, "failures": ["It gave no response to a field. Its gap in r²SCAN is under 0.25 eV, which is too narrow for a finite field."], "structure_from_the_learned_potential": {"cubic_cell_side_angstrom": 10.259, "positions_angstrom": {"C": [[2.037, 0.721, 3.365], [9.186, 3.88, 6.596], [1.533, 7.547, 5.519], [1.56, 0.62, 9.622], [8.167, 6.044, 7.313], [1.861, 1.023, 8.11], [5.489, 0.678, 8.264], [1.357, 4.841, 0.048], [2.153, 5.975, 9.919], [5.695, 7.459, 5.339], [1.005, 9.492, 9.629], [9.487, 3.232, 1.027], [8.433, 2.271, 1.502], [5.391, 6.379, 6.115], [4.875, 1.912, 7.922], [4.773, 6.211, 3.532], [9.608, 0.595, 0.104], [9.081, 7.38, 0.092], [2.104, 2.046, 3.802], [5.682, 6.264, 7.516], [5.37, 7.406, 3.993], [6.79, 1.533, 4.853], [10.154, 1.632, 6.569], [3.26, 4.158, 3.963], [0.044, 5.322, 0.223], [3.966, 2.424, 10.093], [6.849, 7.249, 1.367], [9.05, 10.131, 5.196], [6.494, 8.415, 2.005], [6.894, 5.778, 7.994], [7.987, 2.066, 5.487], [5.898, 5.665, 10.209], [3.576, 6.011, 1.497], [4.572, 6.295, 8.292], [1.633, 3.537, 0.362], [7.753, 2.258, 8.758], [8.073, 3.394, 5.908], [6.932, 5.375, 9.322], [0.547, 6.399, 3.067], [9.876, 9.6, 9.849], [1.324, 7.074, 9.764], [3.316, 2.637, 4.082], [0.278, 8.075, 4.912], [0.875, 0.662, 7.041], [3.493, 6.036, 0.123], [1.339, 6.109, 6.048], [4.46, 1.793, 4.177], [5.384, 9.886, 7.416], [4.416, 0.429, 3.691], [6.785, 0.207, 4.326], [2.995, 8.916, 2.47], [6.245, 0.492, 9.521], [5.636, 2.271, 4.761], [5.616, 9.915, 3.728], [1.962, 8.627, 6.524], [8.32, 5.488, 1.442], [3.159, 10.202, 3.197], [2.994, 3.018, 0.757], [0.463, 2.71, 0.535], [4.228, 2.775, 8.806], [5.721, 8.546, 3.156], [9.078, 1.196, 5.734], [6.051, 5.958, 1.437], [9.318, 4.633, 0.951], [4.265, 5.202, 4.371], [6.845, 3.815, 2.715], [10.24, 6.661, 10.132], [9.239, 5.301, 6.972], [9.843, 7.242, 3.899], [4.628, 5.306, 5.684], [10.207, 2.979, 6.931], [7.007, 2.772, 1.663], [4.76, 6.04, 2.124], [10.203, 9.29, 5.443], [7.139, 5.191, 2.264], [0.487, 1.388, 0.073], [8.813, 8.619, 9.609], [1.789, 8.379, 9.59], [8.294, 1.022, 0.617], [0.317, 5.976, 7.162], [4.66, 6.026, 9.641], [8.168, 6.808, 0.968], [0.925, 9.707, 6.412], [7.948, 9.688, 4.504], [7.334, 1.23, 9.738]], "H": [[0.187, 5.386, 2.924], [1.203, 2.651, 3.782], [8.617, 2.822, 9.094], [9.131, 6.588, 4.425], [7.213, 5.813, 3.169], [1.526, 6.336, 3.523], [5.968, 9.925, 10.169], [5.826, 3.806, 3.085], [1.051, 5.463, 5.222], [3.158, 8.054, 3.109], [2.313, 7.475, 4.755], [1.08, 0.33, 3.037], [2.073, 2.086, 8.093], [7.267, 4.088, 5.713], [8.023, 1.758, 7.835], [2.864, 8.511, 9.498], [2.804, 0.524, 7.886], [3.613, 6.553, 7.868], [2.666, 6.079, 2.063], [0.788, 5.426, 7.977], [7.494, 3.593, 3.557], [0.127, 6.963, 7.576], [6.948, 2.95, 8.523], [2.027, 8.235, 7.536], [3.517, 3.854, 1.237], [2.528, 0.672, 10.122], [4.329, 4.552, 6.402], [7.861, 4.967, 9.657], [3.727, 3.643, 8.393], [2.304, 5.742, 6.397], [0.764, 3.334, 7.547], [2.834, 2.29, 1.551], [3.708, 8.818, 1.653], [7.903, 0.249, 1.275], [5.618, 3.265, 5.174], [7.84, 9.023, 9.861], [6.397, 1.901, 1.913], [5.813, 8.931, 7.684], [7.926, 8.674, 4.149], [8.763, 1.9, 2.486], [0.676, 6.844, 2.086], [8.367, 7.115, 7.32], [4.488, 1.563, 0.227], [1.99, 8.846, 2.058], [2.344, 4.438, 4.483], [9.244, 7.846, 3.224], [4.859, 9.977, 6.476], [8.791, 8.4, 8.534], [7.052, 9.304, 1.754], [6.222, 8.303, 5.75], [4.713, 2.089, 6.868], [3.01, 4.311, 2.919], [6.623, 3.139, 0.709], [2.956, 9.015, 6.285]]}}, "structure_relaxed_by_dft": {"cubic_cell_side_angstrom": 10.259, "positions_angstrom": {"C": [[2.03, 0.659, 3.238], [9.121, 3.921, 6.584], [1.58, 7.636, 5.463], [1.561, 0.51, 9.663], [8.093, 6.134, 7.176], [1.812, 1.023, 8.177], [5.489, 0.761, 8.212], [1.378, 4.736, 0.118], [2.197, 5.836, 9.976], [5.568, 7.548, 5.321], [0.984, 9.387, 9.595], [9.493, 3.15, 1.07], [8.424, 2.183, 1.526], [5.302, 6.53, 6.185], [4.853, 2.008, 7.904], [4.746, 6.104, 3.569], [9.611, 0.497, 0.128], [9.108, 7.292, 0.053], [2.074, 1.981, 3.701], [5.646, 6.486, 7.58], [5.303, 7.366, 3.967], [6.748, 1.513, 4.845], [10.089, 1.658, 6.624], [3.161, 4.068, 4.353], [0.065, 5.229, 0.244], [4.073, 2.526, 10.147], [6.873, 7.187, 1.368], [9.025, 10.146, 5.206], [6.512, 8.356, 2.001], [6.875, 5.928, 7.971], [7.927, 2.066, 5.506], [5.948, 5.703, 10.223], [3.637, 5.511, 1.544], [4.57, 6.525, 8.412], [1.637, 3.421, 0.435], [7.76, 2.331, 8.822], [8.009, 3.416, 5.902], [6.974, 5.484, 9.285], [0.642, 6.489, 2.987], [9.867, 9.506, 9.8], [1.354, 6.961, 9.698], [3.27, 2.576, 4.036], [0.344, 8.184, 4.829], [0.819, 0.686, 7.099], [3.523, 5.82, 0.181], [1.332, 6.195, 5.983], [4.422, 1.741, 4.135], [5.425, 10.001, 7.323], [4.403, 0.378, 3.625], [6.766, 0.188, 4.299], [3.023, 8.885, 2.285], [6.249, 0.514, 9.461], [5.578, 2.234, 4.749], [5.61, 9.882, 3.691], [1.979, 8.703, 6.497], [8.364, 5.434, 1.48], [3.164, 10.145, 3.084], [2.948, 2.797, 0.793], [0.457, 2.613, 0.604], [4.188, 2.827, 8.816], [5.712, 8.488, 3.129], [9.022, 1.211, 5.775], [6.102, 5.877, 1.482], [9.343, 4.565, 0.993], [4.218, 5.174, 4.506], [6.881, 3.749, 2.752], [0.015, 6.565, 10.093], [9.176, 5.368, 6.875], [9.969, 7.476, 3.69], [4.573, 5.408, 5.81], [10.142, 3.019, 6.953], [7.008, 2.708, 1.692], [4.787, 5.807, 2.176], [10.201, 9.341, 5.441], [7.169, 5.13, 2.303], [0.493, 1.263, 0.163], [8.813, 8.512, 9.528], [1.786, 8.263, 9.511], [8.288, 0.951, 0.612], [0.245, 6.077, 7.046], [4.689, 6.113, 9.722], [8.212, 6.746, 0.974], [0.896, 9.749, 6.443], [7.949, 9.685, 4.479], [7.359, 1.218, 9.72]], "H": [[0.33, 5.452, 3.126], [1.159, 2.572, 3.688], [8.718, 2.762, 9.102], [9.061, 6.955, 4.036], [7.249, 5.737, 3.223], [1.665, 6.587, 3.338], [5.952, 9.924, 10.078], [5.867, 3.755, 3.15], [1.103, 5.547, 5.14], [3.218, 7.975, 2.85], [2.394, 7.553, 4.732], [1.08, 0.264, 2.886], [1.97, 2.098, 8.244], [7.21, 4.112, 5.668], [7.833, 1.956, 7.807], [2.86, 8.432, 9.434], [2.773, 0.587, 7.894], [3.592, 6.761, 8.01], [2.726, 5.384, 2.105], [0.686, 5.548, 7.898], [7.551, 3.517, 3.579], [0.029, 7.073, 7.435], [7.013, 3.126, 8.806], [2.093, 8.275, 7.489], [3.354, 3.383, 1.639], [2.546, 0.514, 10.136], [4.291, 4.699, 6.583], [7.914, 5.048, 9.565], [3.541, 3.606, 8.408], [2.279, 5.844, 6.4], [0.696, 3.387, 7.573], [2.731, 1.847, 1.29], [3.721, 8.871, 1.44], [7.859, 0.176, 1.245], [5.536, 3.227, 5.17], [7.826, 8.899, 9.768], [6.378, 1.845, 1.942], [5.858, 9.039, 7.571], [7.956, 8.676, 4.098], [8.758, 1.795, 2.507], [0.663, 6.692, 1.925], [8.262, 7.206, 7.039], [4.806, 1.853, 0.324], [2.009, 8.821, 1.882], [2.672, 4.081, 5.334], [9.597, 8.221, 2.971], [4.931, 10.119, 6.364], [8.808, 8.276, 8.457], [7.061, 9.252, 1.742], [6.068, 8.441, 5.658], [4.628, 2.167, 6.854], [2.385, 4.434, 3.68], [6.629, 3.097, 0.741], [2.949, 9.149, 6.245]]}}, "run_times": ["melt and quenches on learned NEPs in LAMMPS, and an anneal on PET-MAD-S 1.6, 6 runs (138 to 139 atoms): 8,185 to 9,519 s each on 4 vCPUs (AMD EPYC).", "r²SCAN+rVV10 relaxation in VASP, 5 runs (138 to 139 atoms): 390 to 1,040 s each on 16 vCPUs (AMD EPYC, Intel Xeon).", "a step, with no result, 4 runs: 36 to 159 s each on 16 vCPUs (AMD EPYC, Intel Xeon).", "r²SCAN+rVV10 elastic constants in VASP, 5 runs (138 to 139 atoms): 616 to 1,527 s each on 16 vCPUs (AMD EPYC, Intel Xeon).", "HSE06 levels in VASP, 4 runs (138 to 139 atoms): 66 to 559 s each on 16 vCPUs (AMD EPYC, Intel Xeon).", "r²SCAN optical spectrum in VASP, 4 runs (138 to 139 atoms): 327 to 1,404 s each on 16 vCPUs (AMD EPYC)."]}